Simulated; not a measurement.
{"formula": "CoSb3", "space_group": "Im-3", "property": "the phonon spectrum, its stability, and the vibrational entropy and zero-point energy", "method": {"name": "harmonic phonons, starting from the crystal as relaxed in r²SCAN", "program": "dft", "settings": {"functional": "PBEsol"}, "run_in": "PBEsol", "as_run": ["The crystal was first relaxed again in that method, from 23.21 to 22.67 Å³ per atom."], "by_quantity": ["standard entropy: PBEsol, harmonic, at 298 K, on the crystal relaxed again in that", "heat capacity: PBEsol, harmonic, at constant volume, at 298 K, on the crystal relaxed again in that", "highest phonon at Γ without LO–TO splitting: PBEsol, harmonic, on the crystal relaxed again in that"], "in_general": "Force constants come from frozen waves, after relaxing the crystal again if the functional is another, and the LO–TO splitting from Born charges. Anharmonicity is left out, so a structure that heat keeps stable can have imaginary modes. Soft modes depend strongly on the cell, and therefore on the functional. Nine in ten simple crystals' entropies lie within 6% of measured ones (76 tests; CRC Handbook; Robie and Hemingway, 1995). The DFT code gives the forces and Born charges. Our own scripts find the force constants and frequencies at the calculated wavevectors. phonopy interpolates between them, and the scripts sum over its modes."}, "notes": ["Dispersion: every mode's frequency in cm⁻¹ along three lines from Γ, in the reciprocal axes of the conventional cell, up to the wave that doubles the primitive cell. A point with * is interpolated."], "caution": "Some of these results are doubtful; see the notes after them.", "structure": {"cell": {"a": 9.056}, "sites": [["Co", "8c", 0.25, 0.25, 0.25], ["Sb", "24g", 0, 0.1586, 0.334]], "relaxed_in": "r²SCAN", "starting_structure": "a measured one from the Crystallography Open Database"}, "values": {"has_no_imaginary_phonon_by_PBEsol": true, "lowest_optical_phonon_at_Γ_(negative_if_imaginary)_by_PBEsol_in_cm⁻¹": 79, "highest_phonon_at_Γ_without_the_LO_shift_by_PBEsol_in_cm⁻¹": 276, "lowest_phonon_among_the_waves_that_double_the_cell_(negative_if_imaginary)_by_PBEsol_in_cm⁻¹": 53, "most_imaginary_phonon_(negative_or_0_if_there_is_none)_by_PBEsol_in_cm⁻¹": 0, "top_of_the_phonon_spectrum_by_PBEsol_in_cm⁻¹": 283, "mean_phonon_frequency_by_PBEsol_in_cm⁻¹": 162, "ratio_of_the_lowest_phonon_gap's_upper_edge_to_its_lower_(1_if_there_is_no_gap)_by_PBEsol": 1.21, "zero-point_energy_by_PBEsol_in_meV_per_atom": 30.0, "vibrational_entropy_at_298_K_by_PBEsol_in_J/(K·mol_of_atoms)": 34.4, "harmonic_heat_capacity_at_298_K_by_PBEsol_in_J/(K·mol_of_atoms)": 23.5}, "notes_on_the_results": {"notes": ["Harmonic phonons with PBEsol, by frozen waves at 3 distinct wavevectors, interpolated by phonopy from a superlattice that is at least 15 Å across. The crystal was first relaxed again in that method, from 23.21 to 22.67 Å³ per atom. The calculation is without spin, as the crystal had no moments in r²SCAN. With so small a gap the electrons are smeared by 0.15 eV, as a metal's are, which can put some of them across it. The band gap in PBEsol is too small for Born charges, so the LO–TO splitting is left out near Γ, and the top of each band of modes may be too low.", "Structure in PBEsol: {\"group\": \"Im-3\", \"cell\": {\"a\": 8.985}, \"sites\": [[\"Co\", \"8c\", 0.25, 0.25, 0.25], [\"Sb\", \"24g\", 0, 0.1598, 0.3332]]} Neighbours: Co has 6 Sb at 2.50 Å [octahedron, angles 86 to 94°]. Sb has 2 Co at 2.50 Å (128° apart) and 2 Sb at 2.87 and 3.00 Å.", "Stability: no mode is imaginary at the wavevectors that were calculated, and the interpolation finds none between them, though it can miss a weak instability to a uniform strain.", "At Γ the optical modes are at 79 (×3), 83 (×3), 109 (×3), 112, 120 (×3), 131 (×2), 133 (×2), 143 (×3), 150, 155 (×3), 173 (×3), 177, 184 (×2), 185 (×3), 247 (×3), 254, 258 (×3), 269 (×2) and 276 (×3) cm⁻¹. The whole spectrum's top is 283 cm⁻¹.", "On the zone's boundary, where a wave doubles the cell, the lowest mode at each point is 53 cm⁻¹ at H and 59 cm⁻¹ at N. The softest has 91% of its kinetic energy on Sb. Sb moves furthest.", "Branches, with each element's share of their kinetic energy: 36 from 0 to 203 cm⁻¹ (95% Sb); 12 from 245 to 283 cm⁻¹ (84% Co, 16% Sb). The gap between them is 42 cm⁻¹ wide, and the frequency of its upper edge is 1.21 times that of its lower edge.", "The mean frequency is 162 cm⁻¹. By element it is 241 for Co and 135 for Sb. At 298 K the root-mean-square displacement along one axis is 0.064 Å for Co and 0.075 Å for Sb.", "The zero-point energy is 30.0 meV per atom, and the vibrational free energy, with it, is −25 meV per atom at 298 K, −162 at 600 K and −403 at 1000 K. At 298 K the entropy is 34.4 and the heat capacity at constant volume 23.5 J/(K·mol of atoms), which is 94% of 3R. These leave out anharmonicity and thermal expansion.", "Along (ζ, 0, 0), ζ = 0: 0 (×3), 79 (×3), 83 (×3), 109 (×3), 112, 120 (×3), 131 (×2), 133 (×2), 143 (×3), 150, 155 (×3), 173 (×3), 177, 184 (×2), 185 (×3), 247 (×3), 254, 258 (×3), 269 (×2), 276 (×3); ζ = 1/2*: 44, 45, 67, 69, 76, 80, 85, 88, 89, 91, 101, 106, 116, 118, 120, 120, 132, 132, 132, 133, 140, 144, 145, 149, 151, 151, 156, 169, 170, 172, 177, 181, 182, 183, 183, 193, 246, 250, 251, 255, 257, 263, 265, 269, 271, 271, 277, 279; ζ = 1: 53 (×3), 77 (×3), 85 (×3), 93 (×3), 119 (×3), 129 (×2), 134 (×3), 143 (×3), 144, 158 (×2), 165, 169 (×3), 173 (×2), 182 (×3), 203, 245 (×3), 259 (×3), 260, 274 (×3), 279 (×2).", "Along (ζ, ζ, 0), ζ = 0: as above; ζ = 1/4*: 33, 41, 60, 73, 74, 78, 81, 85, 85, 101, 103, 106, 116, 118, 119, 121, 132, 134, 136, 137, 139, 144, 145, 148, 149, 151, 155, 164, 172, 175, 179, 181, 182, 184, 185, 188, 249, 250, 253, 253, 259, 260, 263, 267, 269, 275, 275, 278; ζ = 1/2: 59, 60, 60, 70, 75, 82, 83, 85, 93, 94, 102, 103, 120, 121, 124, 124, 126, 129, 133, 136, 143, 143, 143, 144, 144, 150, 155, 156, 173, 173, 176, 181, 183, 184, 185, 189, 249, 252, 253, 254, 261, 264, 265, 267, 271, 273, 276, 283.", "Along (ζ, ζ, ζ), ζ = 0: as above; ζ = 1/2*: 59 (×2), 76 (×3), 83 (×3), 94 (×3), 106, 126 (×3), 130 (×2), 131, 134 (×3), 139 (×3), 150 (×3), 158 (×3), 183 (×2), 185, 186 (×3), 252 (×3), 263, 264 (×2), 266 (×3), 279 (×3); ζ = 1: 53 (×3), 77 (×3), 85 (×3), 93 (×3), 119 (×3), 129 (×2), 134 (×3), 143 (×3), 144, 158 (×2), 165, 169 (×3), 173 (×2), 182 (×3), 203, 245 (×3), 259 (×3), 260, 274 (×3), 279 (×2)."], "on_the_method": {"caveats": ["The band gap in PBEsol is too small for Born charges, so the LO–TO splitting is left out near Γ, and the top of each band of modes may be too low."]}}, "run_times": {"this_calculation": ["PBEsol single point, 4 runs (16 atoms): from 9 s (3×3×3 k-mesh) to 17 s (6×6×6 k-mesh) on 4 vCPUs (AMD EPYC), summing to 50 s.", "PBEsol single point, 23 runs: from 34 s (16 atoms, 256 k-points) to 8.3 min (32 atoms, 128 k-points) on 16 vCPUs, summing to 64 min.", "PBEsol relaxation (16 atoms, 4×4×4 k-mesh, 5 steps): 61 s on 4 vCPUs (AMD EPYC).", "phonopy, phonon spectrum and thermal properties from given force constants (16 atoms): 2 s on 4 vCPUs (AMD EPYC).", "phonopy, phonon dispersion from given force constants (16 atoms): 1 s on 4 vCPUs (AMD EPYC).", "Together these used 17 vCPU-hours."]}}